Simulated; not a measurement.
{"what": "Modifying a surface, as before an etch: added HF, on hydroxylated rutile SnO₂(110), with 4.7 terminal OH and 4.7 bridging OH per nm²", "coverage": "8 HF molecules in the cell, which is 6.2 per nm², or 4/3 for each (1×1) cell of the unreconstructed face", "series": "The coverage changes, through 1, 2, 4, 6 and 8 in the cell.", "method": "Plane-wave PAW DFT in our DFT code, with a smooth cutoff centred on 570 eV, a Γ-centred 2×2 mesh, a dipole correction, and Gaussian smearing of 0.02 eV, extrapolated to zero. Slabs and gases were relaxed in r²SCAN+rVV10. RPBE, rev-vdW-DF2 and HSE06 are single points on the r²SCAN+rVV10 structures and lattice, and of those only rev-vdW-DF2 has dispersion. The cell keeps the untreated lattice, so a modified layer can be strained. Energies have no zero-point, thermal or spin–orbit terms, and none is a barrier. Each slab's energy had a search for lower electronic states, spin-polarised ones included (a lighter one in HSE06). Each gas is the lowest of a few shapes, in each functional's own lowest spin, which needn't be the measured ground state.", "starting_surface": "Sn₄₈H₂₄O₁₀₈, over 128.8 Å². The slab was cut from the bulk crystal, with 4 trilayers, of which the lowest 2 are held. Water was split on it, at places that were sought with the learned potential PET-MAD and ranked in r²SCAN+rVV10. Its back has the same ending, which is held too. Binding on this face changes with the number of layers. On the bare slab, split water is bound about 0.1 eV (6%) more weakly than with five or six.", "search": "Basin hopping with short anneals, on the learned potentials PET-MAD-XS and PET-MAD-S (1.6), which have no spin, tried 16,628 structures, with the added atoms on the surface, in its bonds and beneath it. The lowest structures with other added elements were also tried here, first on a learned potential. The surface's own atoms could move, but none was added or lost. A structure didn't count if a molecule had come off (but for a hydride that hydrogen bonds hold), if two like added atoms had bonded, if one lay among the held atoms, or if it stood over 6 Å above the starting top. DFT calculated 16 of them and relaxed 10, with PET-MAD-S choosing the optimiser's steps. The lowest in this cell needn't be the real surface's form, nor one that it can reach.", "known_errors": "This surface's values haven't been checked against measurements. On elemental metals, r²SCAN+rVV10 overbound 14 measured adatoms by a mean 12% of their bonds (0.41 eV), and RPBE erred by 5%. Against nine measured enthalpies of reactions among main-group gases, the bare electronic energies were off by a mean 2% (0.16 eV) in r²SCAN+rVV10, 8% in RPBE, 5% in rev-vdW-DF2 and 2% in HSE06. Against four of tungsten's fluorides, which also lack spin–orbit coupling, r²SCAN+rVV10 overbound by a mean 7% (0.9 eV). Removal energies haven't been checked against measurements, and aren't etch rates. They can jump by several eV between coverages, with how well the hole heals. Of about 1,600 whose remaining atoms another calculation also reached, a fifth were over 10% lower with the rest in its lowest known form. RPBE's removal energies can be far below the others'. In one test each on Si, TiN and HfO₂, relaxing the slabs in RPBE at its own volume raised them by 1, 5 and 19% (up to 0.65 eV), which closed under a fifth of that difference. A second search, twice as hard and from another seed, ended over 0.05 eV a cell above or below the first in 3 of 78 plain overlayers, and in 33 of 76 rebuilt layers. Those 33 differed by a median 3% of the mean reaction energy (0.04 eV), and four by over 10%. On the same structures and one k-point, VASP differed from our DFT code by a mean 0.7% in both 173 reaction energies (0.01 eV) and 100 removal energies (0.03 eV).", "lowest_structure_in_r²SCAN+rVV10": "The added atoms lie on the surface, and break none of its back bonds. Still whole: 2 of the 8 HF. Formed, and still on the surface: 6 H₂O.", "reaction_energies_eV (negative is downhill)": [{"reaction": "HF(g) → HF(surface, split or whole)", "mean_from_the_starting_surface": {"r²SCAN+rVV10": -1.02, "RPBE": -0.67, "rev-vdW-DF2": -0.9, "HSE06": -0.87}, "methods_on_its_sign": "they agree", "mean_from_6_to_8_in_the_cell": {"r²SCAN+rVV10": -0.78, "RPBE": -0.36, "rev-vdW-DF2": -0.69, "HSE06": -0.59}}], "taking_off_an_atom": {"about": "The energy to take one atom of the surface into the gas, alone or with ligands from within 5 Å. PET-MAD-S ranked up to 12 unlike atoms that have enough within that reach, mostly with only their own and the nearest others, and DFT relaxed what the easiest of those left behind. That had no further search, so each value is an upper bound on its reaction's energy in this cell. A lone atom was taken from a modified site. Bonds and moves are net changes, since a like atom can drop into the hole. Only these products were tried.", "from_this_surface": [{"leaves_as": "SnF₄(g)", "its_unpaired_electrons_in_r²SCAN+rVV10": 0, "energy_eV": {"r²SCAN+rVV10": 5.88, "RPBE": 3.45, "rev-vdW-DF2": 5.05, "HSE06": 4.98}, "methods_on_the_sign": "they agree", "bonds_cut": {"Sn–O": 5, "Sn–F": 2, "F–H": 1}, "net_bonds_gained_by_the_rest": {"Sn–O": 1}, "its_ligands": "It had 1 of its 4 ligands, and took 3 from other atoms.", "atoms_tried": 2, "largest_move_of_the_rest_Å": 4.04}, {"leaves_as": "H₂O(g)", "its_unpaired_electrons_in_r²SCAN+rVV10": 0, "energy_eV": {"r²SCAN+rVV10": 0.86, "RPBE": 0.43, "rev-vdW-DF2": 0.78, "HSE06": 0.66}, "methods_on_the_sign": "they agree", "bonds_cut": {"O–H": 1}, "its_ligands": "It had 2 of its 2 ligands already.", "atoms_tried": 9, "largest_move_of_the_rest_Å": 1.62}]}, "the_modified_layer": {"about": "All in r²SCAN+rVV10, as means over each group. For the surface's own atoms, two numbers are the values before and after the modification. Bonds are judged by distance. A back bond joins two of the starting surface's atoms, other than H and terminal groups, and counts as broken once it's 25% longer or another atom has gone into it. ICOHP (more negative for a stronger covalent bond, and not a bond energy) and the bond order ICOBI come from our DFT code's own, still provisional projection, and compare only between bonds of the same elements. Bader's charges are left out where their basins are in doubt. Löwdin's depend on the projection, and show only trends.", "added_atoms": [{"atoms": "6 F, bonded to 1 Sn", "height_over_those_Å": 1.97, "Bader_charge_e": -0.76, "Löwdin_charge_e": -0.54, "F–Sn": {"length_Å": 1.967, "ICOHP_eV": -5.17, "ICOBI": 0.48}}, {"atoms": "2 F, bonded to 1 H", "height_over_those_Å": -0.19, "Bader_charge_e": -0.77, "Löwdin_charge_e": -0.51, "F–H": {"length_Å": 1.119, "ICOHP_eV": -6.05, "ICOBI": 0.41}}, {"atoms": "6 H, bonded to 1 O", "height_over_those_Å": 0.21, "Bader_charge_e": 0.64, "Löwdin_charge_e": 0.42, "H–O": {"length_Å": 0.976, "ICOHP_eV": -9.24, "ICOBI": 0.75}}, {"atoms": "2 H, bonded to 1 F and 1 O", "height_over_those_Å": 0.04, "Bader_charge_e": 0.7, "Löwdin_charge_e": 0.43, "H–O": {"length_Å": 1.22, "ICOHP_eV": -5.08, "ICOBI": 0.41}, "H–F": {"length_Å": 1.119, "ICOHP_eV": -6.05, "ICOBI": 0.41}}], "lowest_and_highest_added_atom_over_the_starting_top_Å": [-0.44, 1.52], "mean_distance_to_the_nearest_like_added_atom_Å": {"F": 3.21, "H": 2.2}, "the_surface's_atoms": [{"atoms": "4 O, bonded to 1 H of the added atoms", "rise_Å": 1.42, "Bader_charge_e": [-1.24, -1.25], "change_of_Löwdin_charge_e": 0.11}, {"atoms": "2 lifted O, bonded to 2 H of the added atoms", "rise_Å": 2.03, "Bader_charge_e": [-1.24, -1.23], "change_of_Löwdin_charge_e": 0.19}, {"atoms": "6 Sn, bonded to 1 F of the added atoms", "rise_Å": 0.0, "Bader_charge_e": [2.6, 2.66], "change_of_Löwdin_charge_e": 0.06, "back_bonds_an_atom": {"before": 5.0, "kept": 5.0}, "kept_back_bonds": {"to": "O", "length_Å": [2.078, 2.067], "ICOHP_eV": [-4.54, -4.64], "ICOBI": [0.476, 0.486]}}], "broken_back_bonds_in_the_cell": 0, "held_by_hydrogen_bonds_alone": {"H₂O···HF, with a shared proton": 2, "H₂O": 4}}, "levels_eV": {"about": "The edges are the highest filled and lowest empty levels on the mesh, from the vacuum over the top face. The whole slab's are often states of its untreated back, so the upper half's take only levels with a third or more of their weight above about the starting slab's middle, and can jump by 1 eV or more as a level crosses that share. They are a thin slab's, which may be surface states, and aren't the bulk's ionisation energy or electron affinity.", "edges": {"r²SCAN+rVV10": {"before": {"whole_slab": [-7.49, -5.21], "upper_half": [-7.49, -5.21]}, "after": {"whole_slab": [-7.86, -5.56], "upper_half": [-7.86, -5.56]}}, "HSE06": {"before": {"whole_slab": [-8.39, -5.0], "upper_half": [-8.39, -5.0]}, "after": {"whole_slab": [-8.8, -5.4], "upper_half": [-8.8, -5.4]}}}, "rise_of_the_vacuum_level_over_the_held_atoms'_potential": {"r²SCAN+rVV10": 0.37, "RPBE": 0.36, "rev-vdW-DF2": 0.37, "HSE06": 0.42}}, "other_structures": {"others_that_r²SCAN+rVV10_relaxed_to_within_0.01_to_0.2_eV_a_cell": 6, "some_with_other_sites_or_bonds (which needn't be the next lowest)": [{"r²SCAN+rVV10_energy_above_this_one_eV_a_cell": 0.15, "added_atoms": "7 H bonded to 1 O; 6 F bonded to 1 Sn; 1 F bonded to 1 H; 1 F bonded to 2 Sn; 1 H bonded to 1 F and 1 O. Broken bonds of the surface's own: 2."}]}, "structure": {"about": "Relaxed in r²SCAN+rVV10, in Cartesian Å, and without its 126 deepest atoms.", "cell": [[11.709, 0.0, 0.0], [4.018, 10.997, 0.0], [0.0, 0.0, 34.0]], "added": ["H 9.69 1.04 18.42", "H 5.85 6.54 18.42", "H 12.64 10.55 18.38", "H 4.78 5.05 18.38", "H 10.80 8.87 18.23", "H 8.32 7.40 18.23", "H 12.17 1.90 18.23", "H 2.93 3.37 18.23", "F 12.48 9.46 18.19", "F 4.62 3.96 18.19", "F 7.14 1.00 16.48", "F 3.29 6.50 16.48", "F 8.48 10.14 16.48", "F 12.32 4.64 16.48", "F 9.68 2.86 16.46", "F 5.84 8.36 16.46"], "others": ["O 8.76 0.76 18.49", "O 4.91 6.26 18.49", "O 9.94 8.54 17.91", "O 2.07 3.04 17.91", "O 7.50 7.04 17.85", "O 11.35 1.54 17.85", "H 8.27 1.13 17.72", "H 4.42 6.63 17.72", "H 9.47 9.31 17.51", "H 1.61 3.81 17.51", "H 10.91 2.28 17.37", "H 7.07 7.78 17.37", "H 12.93 9.27 16.73", "H 5.07 3.77 16.73", "H 10.26 7.75 16.64", "H 2.40 2.25 16.64", "H 11.55 0.48 16.62", "H 7.70 5.98 16.62", "O 4.06 10.97 15.78", "O 7.90 5.47 15.78", "O 10.51 7.29 15.76", "O 2.65 1.79 15.76", "O 13.12 9.14 15.75", "O 5.25 3.64 15.75", "O 7.97 8.12 14.55", "O 11.82 2.62 14.55", "O 5.37 6.29 14.54", "O 9.21 0.79 14.54", "O 2.74 4.45 14.54", "O 10.60 9.95 14.54", "Sn 7.14 0.95 14.52", "Sn 3.30 6.45 14.52", "Sn 8.54 10.12 14.51", "Sn 12.38 4.62 14.51", "Sn 5.91 8.29 14.49", "Sn 9.75 2.80 14.49", "Sn 14.40 10.11 14.46", "Sn 6.53 4.62 14.46", "Sn 11.78 8.27 14.45", "Sn 3.91 2.77 14.45", "Sn 9.16 6.44 14.44", "Sn 1.30 0.95 14.44", "O 12.95 6.60 14.43", "O 5.09 1.10 14.42", "O 3.85 8.44 14.42", "O 7.70 2.94 14.42", "O 10.33 4.77 14.41", "O 6.48 10.27 14.41", "O 13.07 9.22 13.17", "O 5.21 3.72 13.17", "O 7.83 5.54 13.17", "O 11.68 0.04 13.17", "O 10.45 7.38 13.15", "O 2.59 1.88 13.15"]}, "run_times": ["r²SCAN+rVV10 relaxation of the starting surface in our DFT code, with other functionals' single points (180 atoms): 3,320 s on 16 vCPUs (Intel Xeon).", "r²SCAN+rVV10 relaxations of a gas in our DFT code, with other functionals' single points, 3 runs (2 to 5 atoms): 247 to 1,851 s each on 8 vCPUs (AMD EPYC, Intel Xeon).", "relaxations with the treatment undone, on the learned potential PET-MAD-S (1.6): 152 s on 16 vCPUs (Intel Xeon).", "HSE06 single points in our DFT code, from r²SCAN+rVV10's states (180 atoms): 2,795 s on 32 vCPUs (AMD EPYC 9755).", "basin hopping on the learned potentials PET-MAD-XS and PET-MAD-S (1.6), 2 runs (196 atoms): 9,363 to 10,026 s each on 16 vCPUs (AMD EPYC, Intel Xeon).", "r²SCAN+rVV10 relaxations of a coverage's candidates in our DFT code, with other functionals' single points (196 atoms): 5,731 s on 16 vCPUs (Intel Xeon).", "relaxations with a learned potential, and not DFT (196 atoms): 3 s on one shared H100.", "r²SCAN+rVV10 relaxations of the surfaces that products leave behind, in our DFT code, with other functionals' single points (191 atoms): 8,074 s on 16 vCPUs (Intel Xeon).", "HSE06 single points in our DFT code, from r²SCAN+rVV10's states (196 atoms): 150 s on one H100."]}